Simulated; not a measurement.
{"formula": "LiBiUS4", "space_group": "Imma", "property": "electric field gradients and quadrupole couplings", "method": {"name": "r²SCAN+rVV10", "program": "dft", "known_error": "In our tests on 74 crystals, none a known magnet or with a U, 83 quadrupole couplings lay typically 10% from the measured ones, but small ones can be far off, and in four salts with nearly degenerate d orbitals Fe's Mössbauer splittings were mostly 1.6 to 3 times too large."}, "notes": ["The gradients are for atoms at rest. Vzz is the tensor's principal value of largest size. A coupling is the size of eQVzz/h, for the isotope's tabulated quadrupole moment Q (Stone, IAEA, INDC(NDS)-0833, 2021, and for Bi arXiv:2503.19488). A site's number counts its element's sites in the structure's order. The gradients are calculated with harder PAW data than usual, which can change the gradients at elements other than Bi by about a tenth.", "Spin–orbit coupling is left out, which can move the gradients at and beside Bi and U. In our tests it moved some heavy elements' by next to nothing, and Bi's in Bi₂Se₃ by over half.", "The remaining notes are on the crystal's structure and ground state.", "A partly filled 5f shell has several states in r²SCAN, and a calculation can end in one that is up to 0.1 eV per atom above the lowest, with another gap and another ranking of the magnetic orders.", "The ground state's moments on uranium are the spins alone, without the orbital moments that spin–orbit coupling brings. The real moments on uranium, and their order, may be quite different, or they may vanish.", "r²SCAN puts the filled 5f levels of uranium too high and the empty ones too low, so the real gap may be much wider than r²SCAN's.", "With spin–orbit coupling a gap in r²SCAN+rVV10 is usually too narrow, so it needn't be nearer the real one than the gap without.", "r²SCAN+rVV10 can choose the wrong magnetic order, or give one to a crystal that really has none."], "values": {"sites": {"Li": {"Vzz_1e21_V_per_m2": 0.0}, "Bi": {"Vzz_1e21_V_per_m2": -9.39, "asymmetry": 0.66, "Vzz_axis": "at 57° to its shortest bond (to S)", "isotope": "209Bi", "quadrupole_coupling_size_MHz": 95.8, "highest_NQR_line_MHz": 15.4}, "U": {"Vzz_1e21_V_per_m2": null}, "S1": {"Vzz_1e21_V_per_m2": 5.69, "asymmetry": 0.31, "isotope": "33S", "quadrupole_coupling_size_MHz": 9.55, "highest_NQR_line_MHz": 4.85}, "S2": {"Vzz_1e21_V_per_m2": -5.64, "asymmetry": 0.14, "isotope": "33S", "quadrupole_coupling_size_MHz": 9.47, "highest_NQR_line_MHz": 4.75}}}, "structure": {"cell": {"a": 8.119, "b": 7.902, "c": 11.264}, "sites": [["Li", "4e", 0, 0.25, 0.6226], ["Bi", "4a", 0, 0, 0], ["U", "4c", 0.25, 0.25, 0.25], ["S", "8h", 0, 0.0179, 0.249], ["S", "8i", 0.2457, 0.25, 0.0117]], "relaxed_in": "r²SCAN+rVV10", "starting_structure": "a calculated one from the Alexandria database"}, "ground_state": {"method": "r²SCAN+rVV10", "program": "dft", "energy_above_hull_meV_per_atom": 27, "magnetic_order": "antiferromagnetic"}, "notes_on_the_results": {"notes": ["In 10²¹ V/m², Vzz comes out as +5.1 (asymmetry 0.53) at U. That isn't given as a value, since the f shell may be partly filled, and this calculation can't be relied on for which of its orbitals are filled.", "By Löwdin's projections, Bi's p orbital along the axis of Vzz holds 0.73 electrons, and the two across it 0.69 each on average. These counts move charge from anions to cations, so they compare only between sites with like neighbours, and to about 0.03 electron. In our tests an imbalance of under 0.2 electron followed the gradient poorly.", "At Li, Vzz is under 0.005 in size, and is counted as zero.", "The gradients are those of the magnetic state, whose order, uneven filling of the orbitals or slight distortion can give a site a gradient or an asymmetry that the structure's symmetry forbids. Where it makes a site's atoms differ, the largest is given. Vzz runs from −9.39 to −9.09 at Bi. An NQR line leaves out the hyperfine field of that order, which would split it."]}, "run_times": {"this_property": ["r²SCAN+rVV10 single point with electric field gradients, with its SCF unconverged, 2 runs (28 atoms, 64 k-points, spin-polarised, 800 eV cutoff): 23 to 45 min each on 16 vCPUs (Intel Xeon).", "r²SCAN+rVV10 single point with electric field gradients (28 atoms, 64 k-points, spin-polarised, 800 eV cutoff): 31 min on 32 vCPUs (Intel Xeon).", "r²SCAN+rVV10 single point (28 atoms, 64 k-points, spin-polarised): 10 min on 16 vCPUs (Intel Xeon).", "Together these used 37 vCPU-hours."]}}